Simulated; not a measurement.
{"formula": "Li2TlReBr8", "space_group": "P-1", "property": "refractive index and optical absorption", "method": {"name": "r²SCAN+rVV10 by independent particles, moved to HSE06's gap, without excitons, local fields, phonons or spin–orbit coupling", "program": "dft", "known_error": "We have no test on magnets, and in our tests on 54 other crystals with direct gaps over 1.2 eV, it missed the refractive index measured below the gap by 3% on average."}, "notes": ["Spin–orbit coupling, which is left out, may change the gap and this spectrum.", "The onsets share the error of HSE06's gap. In our one test on a magnet of a 4d or 5d metal HSE06's gap was about 2 eV wider than the measured one, and in 44 magnetic insulators of 3d metals it missed by 0.7 eV on average.", "The remaining notes are on the crystal's structure and ground state.", "Without a U, the gap in r²SCAN+rVV10 of a compound with moments on an open d shell can be several times too narrow.", "The magnetic orders were compared without spin–orbit coupling, which is strong on Re, and can change which is lowest.", "r²SCAN+rVV10 can choose the wrong magnetic order, or give one to a crystal that really has none."], "caution": "Some of these results are doubtful; see the notes after them.", "structure": {"cell": {"a": 6.62, "b": 6.596, "c": 8.393, "alpha": 69.35, "beta": 88.87, "gamma": 78.87}, "sites": [["Li", "2i", 0.4694, 0.3127, 0.1907], ["Tl", "1a", 0, 0, 0], ["Re", "1b", 0, 0, 0.5], ["Br", "2i", 0.0805, 0.2688, 0.2173], ["Br", "2i", 0.1307, 0.2162, 0.652], ["Br", "2i", 0.3508, 0.7646, 0.5244], ["Br", "2i", 0.4167, 0.7298, 0.0814]], "relaxed_in": "r²SCAN+rVV10", "starting_structure": "a calculated one from the Alexandria database"}, "values": {"refractive_index_at_long_wavelengths": 2.57, "electronic_permittivity": 6.76, "refractive_index_at_589_nm": 2.02, "refractive_index_at_589_nm_by_polarisation": {"at 3° from c": 0.97, "at 27° from b": 2.32, "at 29° from a": 2.78}, "birefringence_at_long_wavelengths": 0.91, "birefringence_at_589_nm": 1.812, "abbe_number": null, "onset_of_direct_absorption_at_1_per_μm_eV": 0.7, "onset_above_band_gap_eV": 0.09, "onset_of_direct_absorption_at_10_per_μm_eV": 1.27, "direct_absorption_at_589_nm_per_μm": 11, "efficiency_of_an_ideal_solar_cell_0.5_μm_thick_by_direct_absorption_percent": 15.9}, "ground_state": {"method": "r²SCAN+rVV10", "program": "dft", "energy_above_hull_meV_per_atom": 65, "magnetic_order": "antiferromagnetic"}, "notes_on_the_results": {"notes": ["Every transition is moved up by 0.43 eV, which makes the least direct gap 0.67 eV, as in HSE06. The band gap in HSE06 is 0.61 eV, and without phonons nothing is absorbed between the two.", "The transition across r²SCAN+rVV10's least direct gap is weak: its Kane energy 2|p|²/m is 0.01 eV, as a mean over polarisations. The first transition at that point whose mean Kane energy is 1 eV or more lies 0.56 eV higher.", "Some polarisation reaches 1 per μm at 0.68 eV, but from 0.97 to 1.16 eV none does, and only at 1.31 eV do they all. The first polarisation lies nearly perpendicular to the bc plane and the last at 37° from b, 58° apart. In between, the strongest absorption falls back to 0.42 per μm, at 1.13 eV.", "Up to 8 eV, the mean ε₂, smoothed by 0.1 eV, has 5 peaks, of which the lowest in energy and the most prominent are 0.73 at 0.8 eV, 7.3 at 1.4 eV, 3.2 at 3.2 eV and 4.5 at 7.3 eV.", "Light of 589 nm lies above the direct gap, so the index there is the real part of a complex one, which we haven't tested and which can change fast with the wavelength. The mean index rises by 0.3662 from 656 to 486 nm, for an Abbe number of 2.8, which doesn't count, since the crystal absorbs at or near those wavelengths.", "The mean indices, the absorption, its onsets and the efficiency are from n and k averaged over the three principal polarisations, whose permittivities are the eigenvalues of the complex tensor. The electronic permittivity is the mean of those eigenvalues in the static limit, and so needn't be the mean index squared. At 589 nm the three polarisations have indices of 0.98, 2.32 and 2.77, and coefficients 4πk/λ of 20, 6.4 and 7.9 per μm. The onsets that are given for single polarisations are for linear ones, which needn't be these. Where the polarisations differ much, a real film or powder can be far from their mean, depending on its grains' size and orientation. Strong transitions at lower photon energies push at least one polarisation's ε₁ near or below zero there. Local fields and those transitions' lifetimes would move and weaken that resonance, so the values at this wavelength are only rough.", "Sunlight (AM1.5G) offers 61.7 mA/cm² above the band gap of 0.61 eV, of which a film 500 nm thick on a mirror, with no reflection at its front, absorbs 50.9 by direct transitions. With only the radiative loss of a perfect absorber with that gap, a film's efficiency would be 15.9%. That is as uncertain as the absorption near the edge.", "The shift exceeds the gap that it corrects, so the strength of the absorption near the edge is uncertain. Where that absorption is strong, the index is uncertain too, even at long wavelengths. In a magnet one shift for all transitions is crude, and those within an ion's own shell, which colour many such crystals, are missing. With Tl, spin–orbit coupling could lower the edge by anything from almost nothing to about 1.2 eV, and no value from this spectrum is corrected for that. If p, d or f levels of Tl and Re form a band edge, spin–orbit coupling mixes them, which can brighten a weak or forbidden transition, though not one that parity forbids, and can shrink the spread between polarisations.", "A weaker band lies below the main absorption, and the onset at 1 per μm may be either's."]}, "run_times": {"this_property": ["HSE06 single point with band energies, 3 runs (24 atoms, 12 k-points, spin-polarised): from 44 s (bands at 6 k-points) to 53 s (bands at 7 k-points) on 32 vCPUs (Intel Xeon), summing to 2.4 min.", "PBEsol+U single point, 6 runs (24 atoms, 6 k-points, spin-polarised): 8 to 13 s each on 4 vCPUs (Intel Xeon), summing to 66 s.", "PBEsol+U search for the lowest filling of the orbitals (24 atoms, 6 k-points, spin-polarised, light settings): 27 s on 4 vCPUs (Intel Xeon).", "r²SCAN+rVV10 single point with independent-particle optics (24 atoms, 72 k-points, 36-point k-mesh for the optics, 219 bands, k·p interpolation between the k-points, spin-polarised): 2.0 min on 16 vCPUs (Intel Xeon).", "r²SCAN+rVV10 single point with independent-particle optics (24 atoms, 72 k-points, 1 k-point for the optics, 41 empty bands, spin-polarised): 79 s on 16 vCPUs (Intel Xeon).", "Together these used 2.3 vCPU-hours."]}}